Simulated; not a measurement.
{"formula": "Pb2NiTeO6", "space_group": "Fm-3m", "property": "band gap", "method": {"name": "HSE06, without phonons or spin–orbit coupling, but for the values that name the coupling", "program": "dft", "known_error": "In our tests on 44 magnetic insulators of 3d metals, HSE06 missed the measured gap, mostly an edge of absorption, by 0.7 eV on average, and was usually too wide."}, "notes": ["Whether the gap is direct is judged in the zone of the magnetic cell, which is twice as large as the crystal's primitive cell and folds its bands.", "Excitations within a partly filled d shell can absorb light far below this gap.", "That is with the moments along c, and is only an estimate, since a magnet's band edges may be other states in the two methods.", "The remaining notes are on the crystal's structure and ground state.", "r²SCAN+U can choose the wrong magnetic order, or give one to a crystal that really has none."], "structure": {"cell": {"a": 7.974}, "sites": [["Pb", "8c", 0.25, 0.25, 0.25], ["Ni", "4a", 0, 0, 0], ["Te", "4b", 0.5, 0.5, 0.5], ["O", "24e", 0.2589, 0, 0]], "relaxed_in": "r²SCAN+U (U = 2.4 eV on Ni)", "starting_structure": "a calculated one from the Open Quantum Materials Database"}, "values": {"band_gap_eV": 3.49, "gap_type": "direct", "least_direct_gap_eV": 3.49, "band_gap_with_spin_orbit_eV": 3.47, "sizes_of_the_largest_moments_within_atomic_spheres_μB": {"Ni": 1.73}}, "ground_state": {"method": "r²SCAN+U", "program": "dft", "energy_above_hull_meV_per_atom": 53, "band_gap_eV": 2.68, "band_gap_with_spin_orbit_eV": 2.66, "magnetic_order": "antiferromagnetic"}, "notes_on_the_results": {"notes": ["The gap with spin–orbit coupling is HSE06's, less the 0.02 eV that the coupling takes from the gap in r²SCAN+U on this structure."]}, "run_times": {"this_property": ["HSE06 single point with band energies (20 atoms, 32 k-points, bands at 2 k-points, spin-polarised): 76 s on 16 vCPUs (Intel Xeon)."]}}